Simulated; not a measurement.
{"formula": "TlGaI4", "space_group": "P2_1/c", "property": "surface energy and band edges", "of": {"face": "(1 0 0)", "termination": "2 I, with Tl at 1.31 Å beneath it as cut"}, "method": {"name": "r²SCAN+rVV10 on a slab, with HSE06 for the band edges that are marked so", "program": "dft", "known_error": "In our tests on ten faces, ionisation energies were on average 0.4 eV off in HSE06 and 0.8 in r²SCAN, and up to 1.1 and 1.7 too low (MgO), and seven faces' affinities 0.3 and 0.4 eV off on average, and up to 0.9 and 1.2; the surface energy is untested."}, "notes": ["The cut breaks 6.5 Tl–I (3.63 to 3.65 Å) bonds per nm², for the two new faces together.", "The slab is bare and stoichiometric. A learned potential (PET-OMat) chose its cut and starting positions, from which r²SCAN+rVV10 relaxed it, with its middle held. A reconstruction may have been missed.", "The remaining notes are on the crystal's structure and ground state.", "Without spin–orbit coupling, the gap in r²SCAN+rVV10 of a halide of Tl or Pb is typically about 10% too narrow.", "With spin–orbit coupling a gap in r²SCAN+rVV10 is usually too narrow, so it needn't be nearer the real one than the gap without."], "caution": "The crystal's structure or ground state is in some doubt; see the notes after the results.", "values": {"surface_energy_J_per_m2": 0.15, "ionisation_energy_eV": 6.44, "electron_affinity_eV": 3.62, "ionisation_energy_hse06_eV": 6.77, "electron_affinity_hse06_eV": 3.35, "gap_at_face_eV": 2.82, "tensile_surface_stress_averaged_over_directions_N_per_m": 0.2, "outer_atoms_move_out_from_slab_middle_A": {"I": {"least": -0.17, "greatest": 0.2}}}, "structure": {"cell": {"a": 7.943, "b": 7.779, "c": 15.937, "beta": 96.55}, "sites": [["Tl", "4e", 0.2416, 0.009, 0.1402], ["Ga", "4e", 0.2575, 0.14, 0.8608], ["I", "4e", 0.0786, 0.2311, 0.4696], ["I", "4e", 0.073, 0.1023, 0.7189], ["I", "4e", 0.3621, 0.657, 0.4131], ["I", "4e", 0.4953, 0.1462, 0.3389]], "relaxed_in": "r²SCAN+rVV10", "starting_structure": "a calculated one from the Materials Project", "slab": {"atoms": 72, "thickness_A": 23.7, "surface_cell": {"a": 7.78, "b": 15.94, "gamma": 90.0}}}, "ground_state": {"method": "r²SCAN+rVV10", "program": "dft", "energy_above_hull_meV_per_atom": 0, "magnetic_order": "none"}, "notes_on_the_results": {"notes": ["The values leave out spin–orbit coupling, which takes the crystal's gap from 2.82 to 2.61 eV, and can move both band edges.", "The remaining notes are on the crystal's structure and ground state.", "Learned potentials relaxed some other structures of this formula and put them higher, and DFT didn't calculate them, so one may still be lower.", "The ground state's band edges weren't searched for again with spin–orbit coupling, so its gap with that may be too wide."]}, "run_times": {"this_property": ["The learned potential PET-OMat, first guess at the structure, which DFT may not use (24 atoms): 10 s on 4 vCPUs (AMD EPYC).", "The learned potential PET-OMat, screening and relaxations of candidate slabs, 3 runs (at most 128 atoms): from 61 s (1 face) to 11 min (14 faces) on 16 vCPUs, summing to 14 min.", "r²SCAN+rVV10 relaxation in a fixed cell, 2 runs (24 atoms, 9 k-points, cell with vacuum, 6 steps): 1.9 to 6.6 min each on 4 vCPUs.", "r²SCAN+rVV10 relaxation in a fixed cell, 6 runs (cell with vacuum): from 86 s (48 atoms, 9 k-points, 4 steps) to 5.0 min (72 atoms, 6 k-points, 6 steps) on 16 vCPUs (Intel Xeon), summing to 17 min.", "r²SCAN+rVV10 single point, 5 runs (24 atoms): from 21 s to 87 s (both of those: 9 k-points, cell with vacuum) on 4 vCPUs, summing to 3.8 min.", "r²SCAN+rVV10 single point, 9 runs: from 8 s (24 atoms, 18 k-points) to 3.2 min (72 atoms, 6 k-points, cell with vacuum) on 16 vCPUs, summing to 10 min.", "r²SCAN+rVV10 single point with band energies, 5 runs: from 9 s (24 atoms, 12 k-points, bands at 1 k-point) to 15 min (72 atoms, 6 k-points, bands at 17 k-points, cell with vacuum) on 16 vCPUs (Intel Xeon), summing to 24 min.", "r²SCAN+rVV10 single point with band energies (24 atoms, 8 k-points, bands at 1 k-point): 17 s on 4 vCPUs (AMD EPYC).", "HSE06 single point with band energies (24 atoms, 8 k-points, bands at 3 k-points): 46 s on 32 vCPUs (Intel Xeon).", "HSE06 single point, 3 runs (cell with vacuum): from 75 s (24 atoms, 4 k-points) to 4.3 min (48 atoms, 2 k-points) on 16 vCPUs (Intel Xeon), summing to 7.8 min.", "Together these used 21 vCPU-hours.", "These runs were for 4 cuts of its faces together."]}}